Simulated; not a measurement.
{"formula": "Sr2CaO3", "space_group": "P-3m1", "property": "point defect", "of": {"defect": "Li on Ca's site"}, "method": {"name": "HSE06 supercell at one k-point, with the atoms held where r²SCAN left them after a search in PBEsol, and corrected for its size", "program": "VASP 6.6.1, with our DFT code for the band gap and the permittivities, and pydefect 0.10.1 for the correction", "known_error": "Only two deep acceptors' levels were checked, which were 0.06 and 0.13 eV deeper than measured; it binds localised holes less deeply than our study in r²SCAN, by up to 2 eV in the widest gaps."}, "notes": ["Charges from +3 to −1 were calculated, in a supercell of 54 atoms whose images lie 10.7 Å apart. There, at one mean-value k-point, away from Γ, VASP relaxed 15 defect structures with PBEsol, and then, with r²SCAN, the best at each charge that the defect held. A relaxation stops, often at its first step in the second functional, once it is predicted to gain under 4 meV more in the first or 8 meV in the second, and that gain is counted. One that runs out of steps may have up to 50 meV left. The size correction (after Kumagai and Oba) uses a static permittivity of 16.2 to 16.4 by axis.", "Only the nearest neighbours are listed, so longer bonds may be left out.", "The remaining notes are on the crystal's structure and ground state.", "The gap in r²SCAN is typically 20 to 30% too narrow, by our tests."], "caution": "Some of these results are doubtful; see the notes after them.", "structure": {"cell": {"a": 3.561, "c": 8.746}, "sites": [["Sr", "2d", "1/3", "2/3", 0.327], ["Ca", "1a", 0, 0, 0], ["O", "1b", 0, 0, 0.5], ["O", "2d", "1/3", "2/3", 0.8459]], "relaxed_in": "r²SCAN", "starting_structure": "a calculated one from the Open Quantum Materials Database"}, "values": {"host_band_gap_eV": 4.87, "stable_charges": null, "transition_levels": [{"charges": "+2/0", "above_valence_band_eV": null, "below_conduction_band_eV": null}, {"charges": "0/-1", "above_valence_band_eV": null, "below_conduction_band_eV": null}]}, "ground_state": {"method": "r²SCAN", "program": "our DFT code", "energy_above_hull_meV_per_atom": 25, "magnetic_order": "none"}, "notes_on_the_results": {"notes": ["VASP then ran HSE06 on four of the defect's structures and on the perfect cell, with the atoms held. Those are the states that were stable in r²SCAN or might become so, and the hybrid hasn't tested any other charge. The valence-band top is the perfect cell's highest level, moved by r²SCAN's step from its k-point to the true top, and the gap of 4.9 eV is HSE06's by our DFT code.", "The study in r²SCAN has these doubts. The closed shell at a charge of +1 came out unstable beside a stable open one, from whose structure it wasn't started. So a lower form or spin of it may have been missed, and its energy and levels aren't settled. By this method a hole also traps itself in the perfect crystal, by 0.35 eV, so no more than the rest of its depth binds it to the defect. The hybrid ran only on its structures, so a level beside a charge of +1 isn't settled here either.", "As the Fermi level rises through the gap, the defect's charge seems to go from +2 to 0, then −1. (+2/0) isn't settled: at a charge of 0, the study in r²SCAN, with self-interaction taken out, traps its hole, and the hybrid binds it less than that study does, and by under 0.6 eV if at all, on a structure from that study. The charge of +2 may not be stable at all, since the state at a charge of 0 may lie lower. (0/−1) isn't settled: at a charge of 0, the study in r²SCAN, with self-interaction taken out, traps its hole, and the hybrid binds it less than that study does, and by under 0.6 eV if at all, on a structure from that study. Whatever that state's energy, the charges +1 and −1 cross 0.43 eV above the valence-band top and 4.44 eV below the conduction-band bottom, so the acceptor level is at least that deep.", "Counting from the valence-band top, the study from r²SCAN's energies, in the same gap, has (+2/0) unsettled at 0.18 eV; (0/−1) at 1.05 eV. That study's energy at a charge of 0 isn't plain r²SCAN's, whose self-interaction tends to spread a carrier. The trapped hole's energy is taken from its orbital, as calculated in the same structure without that carrier. Not all of that study's levels are settled.", "At a charge of −1, it has 3 O at 2.10 to 2.26 Å, where Ca had 6 O at 2.46 Å (of which 3 O are now 2.98 to 3.13 Å away), and lies 0.6 Å off the site. At a charge of +2, with one unpaired electron and 65% of the atoms' spin on two O, it has 4 O at 2.00 to 2.33 Å, where Ca had 6 O at 2.46 Å (of which 2 O are now 2.97 to 3.02 Å away), and lies 0.7 Å off the site, and one O atom has moved 2.1 Å off its site, and two O have formed a bond of 1.45 Å.", "At a charge of +2, HSE06 leaves a force of 1.7 eV/Å, net of any in the perfect cell, on an atom, so that state might gain up to some tenths of an eV by relaxing. With self-interaction taken out, the study in r²SCAN traps a hole 1.05 eV from the valence-band top, at a charge of 0. Methods can differ by half an eV or more on such a carrier, even on one structure.", "These further numbers aren't settled. A state at a charge of 0 isn't counted, since a carrier is bound less than in r²SCAN with its self-interaction taken out. If it is counted, then by HSE06's own states, at +2, +1, 0 and −1, (+2/0) lies 0.38 eV above the valence-band top, and (0/−1) lies 0.58 eV above the valence-band top.", "HSE06 often makes so wide a gap too narrow, by a few tenths of an eV or, in the widest, by over 2 eV, so levels may lie further from one edge or both than is given, and one just inside the true gap may be missed."]}, "run_times": {"this_property": ["Our DFT code, r²SCAN single point (6 atoms, 144 k-points): 5 s on 4 vCPUs (AMD EPYC).", "Our DFT code, HSE06 single point with band energies (6 atoms, 81 k-points, bands at 1 k-point): 13 s on 16 vCPUs (AMD EPYC).", "Our DFT code, r²SCAN single point with band energies (6 atoms, 243 k-points, bands at 4 k-points): 5 s on 4 vCPUs (AMD EPYC).", "Our DFT code, r²SCAN DFPT Γ-point phonons, permittivity and Born charges with their ground state (6 atoms, 144 k-points, further k-points of its own for the field's response): 26 s on 4 vCPUs (AMD EPYC).", "pydefect, finite-size charge corrections, 24 runs: 2 to 3 s each on 4 vCPUs, summing to 54 s.", "Its runs, timed or not, include those on the perfect crystal, and the semilocal search for the defect's structures."]}}